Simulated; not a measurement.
{"formula": "CdZn2S3", "space_group": "Cc", "property": "point defect", "of": {"defect": "Li on Zn's site", "site": ["Zn", "4a", 0.0017, 0.2547, 0.5038]}, "method": {"name": "HSE06 supercell at one k-point, with the atoms held where r²SCAN left them after a search in PBEsol, and corrected for its size", "program": "VASP 6.6.1, with our DFT code for the band gap and the permittivities, and pydefect 0.10.1 for the correction", "known_error": "Only two deep acceptors' levels were checked, which were 0.06 and 0.13 eV deeper than measured."}, "notes": ["This Li has no valence electron left to give once the defect's charge is −1, so at +1 the further holes are on the host's atoms. Only the nearest neighbours are listed, so longer bonds may be left out.", "The remaining notes are on the crystal's structure and ground state.", "The gap in r²SCAN is typically 20 to 30% too narrow, by our tests."], "caution": "Some of these results are doubtful; see the notes after them.", "structure": {"cell": {"a": 6.787, "b": 11.804, "c": 6.76, "beta": 109.08}, "sites": [["Cd", "4a", 0, 0.0869, 0], ["Zn", "4a", 0.0004, 0.417, 0.0028], ["Zn", "4a", 0.0017, 0.2547, 0.5038], ["S", "4a", 0.1053, 0.4185, 0.3696], ["S", "4a", 0.1357, 0.2625, 0.8717], ["S", "4a", 0.1386, 0.0947, 0.3946]], "relaxed_in": "r²SCAN", "starting_structure": "a calculated one from the Alexandria database"}, "values": {"host_band_gap_eV": 2.82, "stable_charges": [1, -1], "transition_levels": [{"charges": "+1/-1", "above_valence_band_eV": 0.25, "below_conduction_band_eV": 2.57}]}, "ground_state": {"method": "r²SCAN", "program": "our DFT code", "energy_above_hull_meV_per_atom": 10, "magnetic_order": "none"}, "notes_on_the_results": {"notes": ["Charges from +1 to −1 were calculated, in a supercell of 48 atoms whose images lie 10.3 Å apart. There, at one mean-value k-point, away from Γ, VASP relaxed ten defect structures with PBEsol, and then, with r²SCAN, the best at each charge that the defect held. A relaxation stops, often at its first step in the second functional, once it is predicted to gain under 4 meV more in the first or 8 meV in the second, and that gain is counted. One that runs out of steps may have up to 50 meV left. The size correction (after Kumagai and Oba) uses a static permittivity of 8.8 to 8.9 by axis. Of two sites it is on the one that is lowest at a charge of −1, by 0.04 eV in PBEsol. Its other charges were started only there, and on another site its levels may differ.", "VASP then ran HSE06 on two of the defect's structures and on the perfect cell, with the atoms held. Those are the states that were stable in r²SCAN or might become so, and the hybrid hasn't tested any other charge. The valence-band top is the perfect cell's highest level, moved by r²SCAN's step from its k-point to the true top, and the gap of 2.8 eV is HSE06's by our DFT code.", "As the Fermi level rises through the gap, the defect's charge goes from +1 to −1. (+1/−1) lies 0.25 eV above the valence-band top and 2.57 eV below the conduction-band bottom. It takes more than one electron at once (negative U), and there the charge 0 lies 0.13 eV higher by a hydrogen-like estimate.", "Counting from the valence-band top, the study from r²SCAN's energies, in the same gap, has (+1/−1) at 0.15 eV.", "At a charge of −1, it has 4 S at 2.37 to 2.41 Å, where Zn had 4 S at 2.33 to 2.36 Å. At a charge of +1, it has 4 S at 2.29 to 2.39 Å, where Zn had 4 S at 2.33 to 2.36 Å, and lies 0.5 Å off the site, and 2 S atoms have moved 0.9 to 1.0 Å off their sites, and two S have formed a bond of 2.11 Å.", "HSE06 often makes so wide a gap too narrow, by a few tenths of an eV or, in the widest, by over 2 eV, so levels may lie further from one edge or both than is given, and one just inside the true gap may be missed."]}, "run_times": {"this_property": ["Our DFT code, r²SCAN single point (12 atoms, 36 k-points): 7 s on 4 vCPUs (AMD EPYC 9R45).", "Our DFT code, HSE06 single point (12 atoms, 36 k-points): 59 s on 16 vCPUs (AMD EPYC).", "Our DFT code, r²SCAN single point with band energies (12 atoms, 80 k-points, bands at 4 k-points): 21 s on 4 vCPUs (AMD EPYC).", "Our DFT code, r²SCAN DFPT Γ-point phonons, permittivity and Born charges with their ground state (12 atoms, 4×4×4 k-mesh, further k-points of its own for the field's response): 87 s on 16 vCPUs (AMD EPYC).", "pydefect, finite-size charge corrections, 11 runs: 2 s each on 4 vCPUs, summing to 22 s.", "Its runs, timed or not, include those on the perfect crystal, and the semilocal search for the defect's structures."]}}